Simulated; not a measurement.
{"formula": "Mg4Cu2Zn3", "space_group": "C2/m", "property": "Bader charges", "method": {"name": "r²SCAN, with Bader's analysis of the density", "program": "our DFT code", "known_error": "In our tests on over 100 crystals, our DFT code's and VASP's mean charges of an element differed by 0.01 e in the median, and by about 0.3 e at most, in perchlorates, where our DFT code's match a calculation with all the electrons."}, "notes": ["Sites are numbered by element in the order of the structure's list, and are given only where an element's atoms differ by 0.05 e or more.", "A Bader charge is not an oxidation state: in a salt it's usually smaller, and in an alloy it also counts how the atoms share the space.", "Our own script averages the atoms' charges, and gives any maximum of the density on a bond between two like atoms of a non-metal or metalloid to those atoms.", "Electrons between the atoms, as in an electride, count as an atom's unless the density has a maximum there."], "values": {"mean_charges_e": {"Mg": 1.47, "Cu": -1.54, "Zn": -0.94}, "charges_of_unlike_sites_e": {"Zn1": -0.37, "Zn2": -1.22}, "mean_basin_volumes_Å3": {"Mg": 7.2, "Cu": 24.4, "Zn": 24.4}}, "structure": {"cell": {"a": 13.279, "b": 4.231, "c": 5.47, "beta": 101.21}, "sites": [["Mg", "4i", 0.2186, 0, 0.2035], ["Mg", "4i", 0.4119, 0, 0.6198], ["Cu", "4i", 0.4056, 0, 0.0922], ["Zn", "2a", 0, 0, 0], ["Zn", "4i", 0.1317, 0, 0.6938]], "relaxed_in": "r²SCAN", "starting_structure": "a calculated one from the Alexandria database"}, "ground_state": {"method": "r²SCAN", "program": "our DFT code", "energy_above_hull_meV_per_atom": 92, "magnetic_order": "none"}, "run_times": {"this_property": ["Our DFT code, r²SCAN single point with Bader charges (9 atoms, 588 k-points): 13 s on 16 vCPUs (AMD EPYC)."]}}